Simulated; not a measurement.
{"formula": "La2CuZn3Ge4", "space_group": "P-4m2", "property": "Bader charges", "method": {"name": "r²SCAN, with Bader's analysis of the density", "program": "our DFT code", "known_error": "In our tests on over 100 crystals, our DFT code's and VASP's mean charges of an element differed by 0.01 e in the median, and by about 0.3 e at most, in perchlorates, where our DFT code's match a calculation with all the electrons."}, "notes": ["Sites are numbered by element in the order of the structure's list, and are given only where an element's atoms differ by 0.05 e or more.", "A Bader charge is not an oxidation state: in a salt it's usually smaller, and in an alloy it also counts how the atoms share the space.", "Our own script averages the atoms' charges, and gives any maximum of the density on a bond between two like atoms of a non-metal or metalloid to those atoms.", "Electrons between the atoms, as in an electride, count as an atom's unless the density has a maximum there."], "values": {"mean_charges_e": {"La": 1.53, "Cu": -0.18, "Zn": 0.04, "Ge": -0.75}, "charges_of_unlike_sites_e": {"Zn1": 0.11, "Zn2": 0.0, "Ge1": -0.62, "Ge2": -0.62, "Ge3": -0.88}, "mean_basin_volumes_Å3": {"La": 22.5, "Cu": 15.6, "Zn": 15.2, "Ge": 21.9}}, "structure": {"cell": {"a": 4.368, "c": 10.142}, "sites": [["La", "2g", 0, 0.5, 0.246], ["Cu", "1a", 0, 0, 0], ["Zn", "1b", 0.5, 0.5, 0], ["Zn", "2g", 0, 0.5, 0.63], ["Ge", "1c", 0.5, 0.5, 0.5], ["Ge", "1d", 0, 0, 0.5], ["Ge", "2g", 0, 0.5, 0.8703]], "relaxed_in": "r²SCAN", "starting_structure": "a calculated one from the Alexandria database"}, "ground_state": {"method": "r²SCAN", "program": "our DFT code", "energy_above_hull_meV_per_atom": 22, "magnetic_order": "none"}, "run_times": {"this_property": ["Our DFT code, r²SCAN single point with Bader charges (10 atoms, 486 k-points): 52 s on 4 vCPUs (AMD EPYC)."]}}